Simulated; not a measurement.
{"formula": "Pb4CdTe5", "space_group": "I4/mmm", "property": "spin–orbit splittings at the band edges", "method": {"name": "r²SCAN with spin–orbit coupling", "program": "dft", "known_error": "In our tests on 11 semiconductors with no atom heavier than tellurium, r²SCAN's split-off energies were typically 5% under the measured ones (in Carrier and Wei, arXiv:cond-mat/0403409), while its gaps are usually too narrow, and its spin splittings have had only one test against measurement (Sakano et al., arXiv:1205.3005)."}, "notes": ["The bands, and so the gap, were made self-consistent with spin–orbit coupling, with no atom moved.", "The crystal has an inversion, which with time reversal keeps every level twofold, so no band's spins are split.", "Coordinates of k are in the reciprocal axes of the conventional cell.", "The remaining notes are on the crystal's structure and ground state.", "The ground state's two gaps alone don't show whether spin–orbit coupling has inverted the bands.", "Without spin–orbit coupling, the gap in r²SCAN+rVV10 of a compound of Pb, Bi or Po can be far wider than the real one, as it is in PbTe and Bi₂Te₃.", "With spin–orbit coupling a gap in r²SCAN+rVV10 is usually too narrow, unless the bands are inverted, so it needn't be nearer the real one than the gap without."], "caution": "Some of these results are doubtful; see the notes after them.", "values": {"r²SCAN_gap_without_the_coupling_eV": 0.47, "r²SCAN_gap_with_the_coupling_eV": 0.28, "valence_top_at": "near k = (0.19, 0.19, 0)", "conduction_bottom_at": "near k = (0.48, 0, 0.35)", "valence_spin_splitting_meV": 0, "valence_spin_splitting_coefficient_α_eV_Å": 0, "conduction_spin_splitting_meV": 0, "conduction_spin_splitting_coefficient_α_eV_Å": 0}, "structure": {"cell": {"a": 4.549, "c": 31.856}, "sites": [["Pb", "4e", 0, 0, 0.1988], ["Pb", "4e", 0, 0, 0.4022], ["Cd", "2a", 0, 0, 0], ["Te", "2b", 0, 0, 0.5], ["Te", "4e", 0, 0, 0.0937], ["Te", "4e", 0, 0, 0.2994]], "relaxed_in": "r²SCAN+rVV10", "starting_structure": "a calculated one from the Alexandria database"}, "ground_state": {"method": "r²SCAN+rVV10", "program": "dft", "energy_above_hull_meV_per_atom": 39, "magnetic_order": "none"}, "notes_on_the_results": {"notes": ["In so narrow a gap the coupling may have inverted the bands, which this calculation doesn't check.", "Without the coupling, neither edge is a threefold level that lies clear of the other bands, so no split-off energy is given."]}, "run_times": {"this_property": ["r²SCAN single point, 2 runs (10 atoms): 8 s (25 k-points) and 18 s (128 k-points) on 4 vCPUs (Intel Xeon).", "r²SCAN single point with band energies (10 atoms, 81 k-points, bands at 62 k-points): 14 s on 16 vCPUs (Intel Xeon).", "r²SCAN single point with band energies, 2 runs (10 atoms, 81 k-points): 25 s (bands at 25 k-points) and 29 s (bands at 32 k-points) on 4 vCPUs (Intel Xeon).", "r²SCAN+SOC single point with band energies (10 atoms, 49 k-points, with a search for the band edges over many further k-points): 17 s on 16 vCPUs (Intel Xeon).", "Together these used 14 vCPU-minutes."]}}